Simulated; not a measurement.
{"formula": "Ag3AsS4", "space_group": "Pmn2_1", "property": "core-level shift in X-ray photoemission", "of": {"line": "As 3d", "reference": "arsenic, in space group 166"}, "method": {"name": "r²SCAN without spin–orbit coupling, with a core electron taken out of one atom in a supercell of 32 atoms, and the valence electrons relaxed (ΔSCF). Our own script subtracts the reference crystal's result", "program": "VASP 6.6.1, with our DFT code and pydefect 0.10.1 for a charged supercell's images", "known_error": "In our tests on 31 lines of mostly covalent crystals with a gap and no oxygen or halogen, it missed the measured shifts by 0.3 eV on average, usually too high, and by about 0.9 in diamond, AlN and ZnS, while in ionic oxides most shifts were about 1 eV too high."}, "notes": ["The hole leaves the supercell charged. The screening part includes a correction of +0.31 eV for its periodic images, with the electrons' permittivity of 7.4 to 7.6 that our DFT code gives in r²SCAN.", "Counted from the valence band's top, as the known error's measurements of such crystals are too, a shift tells as much of that top as of the atom's charge. Counted from the Fermi level, as most spectra are, the line would lie higher by up to that top's real distance from the conduction band. The top is r²SCAN's, whose error differs between kinds of state, so a small shift between two crystals with unlike tops may be the functional's.", "A positive shift is a higher binding energy than the reference's. The initial-state part is from the level's depth in the ground state, and the screening part is positive where the hole is screened less well than in the reference. Satellites, vibrations and surfaces are left out.", "The level's depth is from the crystal's own cell, and the screening part from two runs of the supercell with the same settings, with the hole and without. There the hole's atom is a species of its own, and the others may have softer PAW files.", "The reference was calculated at its measured structure.", "The remaining notes are on the crystal's structure and ground state.", "r²SCAN puts Cu's and Ag's filled d levels too high, so such a compound's gap is typically 0.6 to 1.1 eV too narrow, and can close."], "caution": "Some of these results are doubtful; see the notes after them.", "values": {"binding_energy_from_the_valence_band_top_eV": 42.72, "binding_energy_shift_eV": 1.02, "initial_state_part_eV": 0.67, "screening_part_eV": 0.35, "counted_from": "the valence band's top", "reference_counted_from": "the Fermi level"}, "structure": {"cell": {"a": 7.818, "b": 6.987, "c": 6.613}, "sites": [["Ag", "2a", 0, 0.1499, 0], ["Ag", "4b", 0.2326, 0.3091, 0.4593], ["As", "2a", 0, 0.8141, 0.4786], ["S", "2a", 0, 0.1026, 0.6098], ["S", "2a", 0, 0.8133, 0.1478], ["S", "4b", 0.2293, 0.6589, 0.5833]], "relaxed_in": "r²SCAN", "starting_structure": "a measured one from the Crystallography Open Database"}, "ground_state": {"method": "r²SCAN", "program": "our DFT code", "energy_above_hull_meV_per_atom": 0, "magnetic_order": "none"}, "notes_on_the_results": {"notes": ["In the supercell of the reference, arsenic, the hole raises the Fermi level by 0.2 eV, so these energies may all be too low by up to that much."]}, "run_times": {"this_property": ["Our DFT code, r²SCAN DFPT permittivity and Born charges with their ground state (16 atoms, 96 k-points, 1,440-point k-mesh for the field's response in a reduced basis): 12 min on 16 vCPUs (Intel Xeon).", "pydefect, image-charge correction: 2 s on 4 vCPUs (AMD EPYC).", "Its runs, timed or not, include those on its reference."]}}